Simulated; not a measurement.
{"formula": "Ta5Nb5Si6", "space_group": "Cm", "property": "electric field gradients and quadrupole couplings", "method": {"name": "r²SCAN", "program": "dft", "known_error": "In our tests on 74 crystals, 83 quadrupole couplings of various elements lay typically 10% from the measured ones, and within 25% four times in five, though small ones can be far off."}, "notes": ["The gradients are for atoms at rest. Vzz is the tensor's principal value of largest size. A coupling is the size of eQVzz/h, for the isotope's tabulated quadrupole moment Q (Stone, IAEA, INDC(NDS)-0833, 2021). A site's number counts its element's sites in the structure's order.", "Spin–orbit coupling is left out, which can move the gradients at and beside Ta. In our tests it moved some heavy elements' by next to nothing, and Bi's in Bi₂Se₃ by over half."], "caution": "Some of these results are doubtful; see the notes after them.", "structure": {"cell": {"a": 14.124, "b": 5.094, "c": 9.992, "beta": 134.93}, "sites": [["Ta", "2a", 0, 0, 0], ["Ta", "2a", 0.1503, 0, 0.5908], ["Ta", "2a", 0.5001, 0, 0.4406], ["Ta", "4b", 0.0751, 0.2499, 0.7949], ["Nb", "2a", 0.2945, 0, 0.4388], ["Nb", "2a", 0.3559, 0, 0], ["Nb", "2a", 0.6503, 0, 0.1504], ["Nb", "2a", 0.7943, 0, 0.5908], ["Nb", "2a", 0.856, 0, 0.152], ["Si", "2a", 0.2397, 0, 0.1241], ["Si", "2a", 0.4102, 0, 0.7948], ["Si", "2a", 0.74, 0, 0.7956], ["Si", "2a", 0.911, 0, 0.467], ["Si", "4b", 0.0752, 0.25, 0.2955]], "relaxed_in": "r²SCAN", "starting_structure": "a calculated one from the Alexandria database"}, "values": {"sites": {"Ta1": {"Vzz_1e21_V_per_m2": -4.26, "asymmetry": 0.45, "isotope": "181Ta", "quadrupole_coupling_size_MHz": 326, "highest_NQR_line_MHz": 68.5}, "Ta2": {"Vzz_1e21_V_per_m2": -3.44, "asymmetry": 0.02, "isotope": "181Ta", "quadrupole_coupling_size_MHz": 263, "highest_NQR_line_MHz": 56.4}, "Ta3": {"Vzz_1e21_V_per_m2": -3.44, "asymmetry": 0.24, "isotope": "181Ta", "quadrupole_coupling_size_MHz": 264, "highest_NQR_line_MHz": 56.2}, "Ta4": {"Vzz_1e21_V_per_m2": -8.29, "asymmetry": 0.24, "isotope": "181Ta", "quadrupole_coupling_size_MHz": 636, "highest_NQR_line_MHz": 135}, "Nb1": {"Vzz_1e21_V_per_m2": -1.84, "asymmetry": 0.26, "Vzz_axis": "towards a neighbouring Ta", "isotope": "93Nb", "quadrupole_coupling_size_MHz": 14.2, "highest_NQR_line_MHz": 2.35}, "Nb2": {"Vzz_1e21_V_per_m2": -1.75, "asymmetry": 0.41, "Vzz_axis": "towards a neighbouring Ta", "isotope": "93Nb", "quadrupole_coupling_size_MHz": 13.5, "highest_NQR_line_MHz": 2.22}, "Nb3": {"Vzz_1e21_V_per_m2": 0.9, "asymmetry": 0.85, "Vzz_axis": "at 64° to its shortest bond (to Si)", "isotope": "93Nb", "quadrupole_coupling_size_MHz": 6.96, "highest_NQR_line_MHz": 1.09}, "Nb4": {"Vzz_1e21_V_per_m2": -1.74, "asymmetry": 0.22, "Vzz_axis": "towards a neighbouring Ta", "isotope": "93Nb", "quadrupole_coupling_size_MHz": 13.4, "highest_NQR_line_MHz": 2.23}, "Nb5": {"Vzz_1e21_V_per_m2": -1.03, "asymmetry": 0.21, "Vzz_axis": "towards a neighbouring Nb", "isotope": "93Nb", "quadrupole_coupling_size_MHz": 7.94, "highest_NQR_line_MHz": 1.32}, "Si1": {"Vzz_1e21_V_per_m2": 3.51, "asymmetry": 0.4}, "Si2": {"Vzz_1e21_V_per_m2": 3.66, "asymmetry": 0.42}, "Si3": {"Vzz_1e21_V_per_m2": 3.64, "asymmetry": 0.46}, "Si4": {"Vzz_1e21_V_per_m2": 3.58, "asymmetry": 0.4}, "Si5": {"Vzz_1e21_V_per_m2": 3.75, "asymmetry": 0.02}}}, "ground_state": {"method": "r²SCAN", "program": "dft", "energy_above_hull_meV_per_atom": 54, "magnetic_order": "none"}, "notes_on_the_results": {"notes": ["By Löwdin's projections, Nb1's d orbitals hold 4.42 electrons, and dxy + dx²−y² − (dxz + dyz)/2 − dz² is −0.09, with z along the axis of Vzz; Nb2's d orbitals hold 4.42 electrons, and dxy + dx²−y² − (dxz + dyz)/2 − dz² is −0.08, with z along the axis of Vzz; Nb4's d orbitals hold 4.42 electrons, and dxy + dx²−y² − (dxz + dyz)/2 − dz² is −0.08, with z along the axis of Vzz. These counts move charge from anions to cations, so they compare only between sites with like neighbours, and to about 0.03 electron. A positive imbalance makes Vzz more positive, but uneven p orbitals, which aren't counted, often outweigh it.", "At Ta1, Ta2, Ta3, Ta4, Si1, Si2, Si3, Si4 and Si5, a coarser mesh of k-points may change the gradient by up to a quarter, or by 0.04 × 10²¹ V/m² where it is small.", "Where the asymmetry is near 1, Vzz's sign and axis say little."]}, "run_times": {"this_property": ["r²SCAN single point with electric field gradients, 2 runs (16 atoms): 24 s (375 k-points) and 38 s (800 k-points) on 16 vCPUs (AMD EPYC).", "r²SCAN single point (16 atoms, 375 k-points): 31 s on 16 vCPUs (AMD EPYC).", "Together these used 25 vCPU-minutes."]}}